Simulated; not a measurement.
{"formula": "TlGaGeF6", "space_group": "C2", "property": "spin–orbit splittings at the band edges", "method": {"name": "r²SCAN with spin–orbit coupling", "program": "dft", "known_error": "In our tests on 11 semiconductors with no atom heavier than tellurium, r²SCAN's split-off energies were typically 5% under the measured ones (in Carrier and Wei, arXiv:cond-mat/0403409), while its gaps are usually too narrow, and its spin splittings have had only one test against measurement (Sakano et al., arXiv:1205.3005)."}, "notes": ["The bands, and so the gap, were made self-consistent with spin–orbit coupling, with no atom moved.", "Coordinates of k are in the reciprocal axes of the conventional cell.", "The remaining notes are on the crystal's structure and ground state.", "Without spin–orbit coupling, the gap in r²SCAN of a halide of Tl or Pb is typically about 10% too narrow.", "With spin–orbit coupling a gap in r²SCAN is usually too narrow, so it needn't be nearer the real one than the gap without."], "structure": {"cell": {"a": 5.078, "b": 11.635, "c": 5.416, "beta": 94.38}, "sites": [["Tl", "2a", 0, 0, 0], ["Ga", "2b", 0, 0.6572, 0.5], ["Ge", "2b", 0, 0.3133, 0.5], ["F", "4c", 0.0944, 0.5498, 0.279], ["F", "4c", 0.1406, 0.7759, 0.3012], ["F", "4c", 0.1516, 0.1884, 0.3159]], "relaxed_in": "r²SCAN", "starting_structure": "a calculated one from the Alexandria database"}, "values": {"r²SCAN_gap_without_the_coupling_eV": 4.8, "r²SCAN_gap_with_the_coupling_eV": 4.55, "valence_top_at": "near k = (0.27, 0.99, 0.36)", "conduction_bottom_at": "near k = (0.02, 0.99, −0.41)", "valence_spin_splitting_meV": 5, "conduction_spin_splitting_meV": 150, "conduction_spin_splitting_coefficient_α_eV_Å": 0.72}, "ground_state": {"method": "r²SCAN", "program": "dft", "energy_above_hull_meV_per_atom": 115, "magnetic_order": "none"}, "notes_on_the_results": {"notes": ["Without the coupling, neither edge is a threefold level that lies clear of the other bands, so no split-off energy is given.", "Spins at the valence edge: the band's two branches lie 5.0 meV apart. The edge is a valley away from the k-points at which time reversal makes them meet, so it has no linear coefficient.", "Spins at the conduction edge: the band's two branches lie 149 meV apart. The edge lies 0.113 Å⁻¹ from the zone-boundary point k = (0, 1, 0.5), where time reversal makes them meet, and 41 meV lower than the band there. Near that point they part by 2αk, with a linear coefficient α of 0.72 eV Å roughly along [0 0 1], 0.40 roughly along [1 0 0], and next to nothing at right angles to both. The spins keep mostly to one axis, roughly along [1 0 0]. Their component along it makes up 94% of their squared length, with each direction of k weighted by its splitting squared. But the spin–orbit field that splits the branches keeps less to one axis than the spins do, since they follow it more fully along some axes than along others. The field's share, which is the largest α² over the sum of α² along α's three principal axes, is 76%, and counts as the overall share. Rashba's pattern makes up 73% of the spins' squared length, with the same weights."]}, "run_times": {"this_property": ["r²SCAN+SOC single point with band energies (9 atoms, 60 k-points, with a search for the band edges over many further k-points): 29 s on 16 vCPUs (Intel Xeon)."]}}